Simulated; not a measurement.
{"material": "amorphous SiO₂/largely crystalline HfO₂ with an oxide layer of 75% Na and 25% Li", "family": "dipole layers between amorphous silica and largely crystalline hafnia", "design": {"dopant": "Li", "codopant": "Na", "share": 75}, "added_cations_1e14_per_cm2": {"Li": 1.81, "Na": 5.44}, "method": "Learned potentials made this structure. NEP89 quenched the two films, and PET-MAD relaxed them, and then, with every mass set to 25 u, melted the middle of the stack at 5000 K, held it at 3200 K for 4.5 ps, cooled it to 1400 K in 9 ps and then to 100 K, and relaxed it. r²SCAN at 500 eV (PAW, Γ point, dipole correction) then relaxed it for up to 12 steps, towards 0.12 eV/Å. Atoms tagged 0 stayed where the potentials put them, and those tagged 2 moved as one body. The undoped stacks' and crystalline oxides' values were calculated beforehand in the DFT code, with the same PAW files. A threshold shift is the vacuum step of a blank, which is the same stack with a layer of HfO₂, less this stack's.", "check_against_measurements": "This method missed its check: for six elements, differences between mean shifts were 0.32 V off, where 0.25 was allowed and predicting no change gives 0.44. That supports a large change's direction, and not its size. The other quantities are unchecked. No measured shift was compared for Li. No measured shift was compared for Na.", "limits": "There is no silicon channel, gate metal or fixed charge, and the layer was put at the interface by hand. The potentials have no explicit long-range electrostatics. PET-MAD's energies favour large dipoles more than r²SCAN's do, so it probably exaggerates differences between layers. The slab's free faces can set its gap. The melt's height is fixed by an assumed volume for each oxide, which the added thickness mostly repeats.", "note": "This is one small glass. Its step scatters from glass to glass by 0.6 to 1.2 V, depending on the layer, so only the mean of many is a prediction. A state's shares are as the DFT code divides it among the atoms, and another division would give other shares.", "zero_of_the_shifts": "The blank only adds HfO₂ to HfO₂, which should shift nothing, yet its vacuum step lies 0.26 ± 0.05 V from that of the stack with no layer, for an unknown cause. So the zero of these shifts is unsure by about that much, and those from the blank were mostly more negative than the measured ones.", "threshold_shift_of_all_cells_V": {"mean": -1.454, "standard_error": 0.088, "cells": 125, "mean_from_the_stack_with_no_layer": -1.189}, "r2SCAN": {"vacuum_step_hafnia_less_silica_eV": -0.439, "slab_gap_eV": 3.96, "highest_filled_state_shares": {"O": 0.95, "Si": 0.0, "Hf": 0.05, "Na": 0.0, "Li": 0.0}, "lowest_empty_state_shares": {"O": 0.5, "Si": 0.05, "Hf": 0.34, "Na": 0.1, "Li": 0.01}, "threshold_shift_V": -0.478, "largest_force_left_eV_per_angstrom": 0.048, "dopants": {"Li": {"effective_coordination_number": 2.58, "oxygen_bond_angstrom": 1.937, "share_of_its_oxygens_on_Si": 1.0, "share_of_its_oxygens_on_Hf": 0.0}, "Na": {"effective_coordination_number": 4.12, "oxygen_bond_angstrom": 2.291, "share_of_its_oxygens_on_Si": 0.55, "share_of_its_oxygens_on_Hf": 0.55}}, "Si_O_Si_bridges": 43, "oxygens_on_one_Si": 10, "O_O_bonds": 0}, "structure_from_the_learned_potentials": {"cell_angstrom": [10.5, 10.5, 29.0], "elements": "O O O O O O O O O O Si O O Si O Si O Si Si Si O O Si O Si Si O O O O O O O O O Si Si Si Si O O O O Si Si Si Si O O O O O O Si O Si Si Si O Si Si O O O Si O O O O O O O O O Hf O O Hf O O O O Hf Hf O Hf Hf O O O O O O O Hf Hf Hf O O O Hf O O O O Hf O O O O O Hf Hf O O O O Hf O O O Hf Hf O O Hf Hf O O O Hf O Hf O O Hf Hf O Hf O Hf O O O Na Li Na O Na Li O O Na O Na Na", "tags": "111111010110011001101100110001111110100000001100101011010100010101000000212212122222111121121111122112211112221212222211212122112222211111212211111111111111", "positions_angstrom": [[2.4, 8.567, 14.526], [3.619, 6.471, 13.382], [9.18, 9.602, 11.286], [0.646, 0.749, 10.89], [10.206, 5.706, 11.406], [9.84, 3.272, 10.621], [4.453, 9.65, 7.236], [9.155, 0.513, 13.501], [8.537, 1.467, 6.787], [10.35, 8.636, 13.524], [2.568, 7.004, 14.563], [7.376, 3.233, 5.474], [0.946, 4.693, 7.476], [2.389, 1.775, 13.062], [5.618, 0.169, 11.094], [6.876, 3.673, 9.398], [5.668, 2.308, 6.999], [4.745, 10.403, 12.453], [0.705, 2.403, 10.674], [7.638, 4.477, 6.515], [7.669, 4.607, 10.47], [6.963, 2.107, 9.887], [7.037, 1.801, 6.26], [3.736, 7.984, 9.295], [10.132, 1.438, 14.486], [10.132, 10.212, 10.082], [4.227, 7.091, 6.888], [0.634, 2.072, 7.068], [2.06, 8.692, 7.369], [7.796, 8.819, 13.695], [8.884, 6.523, 14.188], [3.174, 5.608, 10.075], [5.354, 0.567, 13.779], [9.761, 2.953, 14.415], [4.831, 7.739, 17.638], [10.15, 5.696, 7.5], [7.481, 7.356, 14.477], [1.544, 3.213, 7.805], [5.978, 0.838, 9.647], [6.539, 0.26, 5.883], [0.088, 8.867, 9.202], [5.784, 6.479, 8.865], [7.687, 3.846, 8.013], [4.573, 2.698, 8.125], [4.933, 7.227, 12.767], [4.418, 6.577, 9.845], [0.469, 8.68, 7.62], [9.09, 5.178, 6.375], [5.188, 6.669, 11.291], [5.279, 3.87, 9.04], [4.666, 8.808, 12.664], [10.352, 9.984, 6.844], [1.669, 2.79, 11.97], [9.086, 9.512, 12.932], [9.738, 0.863, 8.974], [10.322, 7.274, 14.503], [5.798, 6.813, 7.258], [9.315, 4.875, 10.405], [4.536, 1.378, 9.081], [9.944, 0.983, 7.374], [3.575, 8.362, 7.706], [6.202, 6.782, 13.678], [6.461, 5.6, 6.428], [1.187, 1.051, 13.914], [6.073, 9.755, 7.099], [3.174, 0.484, 12.364], [9.519, 5.755, 8.993], [6.605, 8.215, 6.947], [3.15, 3.108, 7.465], [6.627, 10.364, 8.515], [1.504, 2.949, 9.393], [10.481, 7.232, 7.103], [4.731, 1.423, 21.708], [1.241, 5.562, 17.938], [1.229, 8.144, 23.098], [1.226, 9.398, 21.515], [6.466, 1.686, 16.042], [6.478, 5.559, 21.997], [6.447, 2.807, 19.625], [1.231, 6.672, 21.71], [6.477, 4.184, 23.468], [8.225, 9.4, 21.515], [9.979, 5.561, 21.998], [4.731, 2.892, 23.099], [6.635, 7.999, 19.31], [1.246, 4.185, 19.468], [6.455, 1.37, 18.131], [9.906, 5.341, 19.819], [8.228, 6.675, 21.708], [10.292, 2.907, 19.055], [3.236, 0.086, 19.87], [1.232, 4.146, 21.518], [2.938, 6.383, 15.977], [4.875, 10.46, 17.893], [3.226, 6.491, 17.944], [9.826, 1.182, 18.036], [3.121, 1.146, 18.168], [2.981, 1.745, 23.525], [2.978, 4.186, 23.476], [8.065, 10.46, 17.781], [8.211, 3.997, 19.352], [9.974, 1.746, 23.525], [2.981, 6.996, 23.526], [4.706, 2.525, 17.736], [9.613, 8.042, 18.86], [6.43, 6.589, 17.904], [6.487, 0.072, 19.884], [6.478, 9.436, 23.473], [8.229, 1.428, 21.699], [4.729, 6.674, 21.706], [2.775, 2.872, 19.252], [9.976, 0.31, 21.999], [4.722, 3.89, 19.342], [6.478, 6.993, 23.525], [9.979, 6.996, 23.524], [4.735, 9.399, 21.513], [4.726, 4.147, 21.517], [2.978, 0.31, 21.998], [1.222, 0.568, 17.948], [6.557, 5.322, 19.739], [1.228, 1.422, 21.715], [4.666, 9.095, 19.323], [4.73, 8.144, 23.098], [9.726, 0.186, 19.825], [2.979, 9.437, 23.467], [8.229, 2.894, 23.094], [4.66, 1.718, 15.256], [8.194, 2.562, 17.883], [8.229, 4.152, 21.512], [6.483, 1.743, 23.522], [8.228, 8.144, 23.099], [9.977, 4.187, 23.469], [6.481, 0.307, 21.997], [3.104, 5.328, 19.804], [9.946, 0.801, 15.958], [9.954, 6.481, 17.831], [8.174, 9.338, 19.455], [4.886, 5.21, 17.803], [1.229, 2.896, 23.102], [3.188, 0.889, 16.101], [2.98, 5.558, 22.002], [9.974, 9.437, 23.47], [8.269, 5.367, 17.694], [2.908, 8.042, 19.111], [3.491, 4.483, 12.01], [1.371, 6.129, 10.465], [7.626, 10.346, 15.504], [1.085, 6.342, 14.08], [10.44, 4.563, 13.231], [1.76, 9.61, 13.231], [10.342, 7.525, 16.099], [3.468, 2.696, 13.831], [8.062, 3.373, 15.782], [7.196, 7.393, 16.06], [1.432, 9.913, 15.981], [1.117, 9.264, 19.398]]}, "structure_after_r2SCAN": {"cell_angstrom": [10.5, 10.5, 29.0], "elements": "O O O O O O O O O O Si O O Si O Si O Si Si Si O O Si O Si Si O O O O O O O O O Si Si Si Si O O O O Si Si Si Si O O O O O O Si O Si Si Si O Si Si O O O Si O O O O O O O O O Hf O O Hf O O O O Hf Hf O Hf Hf O O O O O O O Hf Hf Hf O O O Hf O O O O Hf O O O O O Hf Hf O O O O Hf O O O Hf Hf O O Hf Hf O O O Hf O Hf O O Hf Hf O Hf O Hf O O O Na Li Na O Na Li O O Na O Na Na", "tags": "111111010110011001101100110001111110100000001100101011010100010101000000212212122222111121121111122112211112221212222211212122112222211111212211111111111111", "positions_angstrom": [[2.547, 8.848, 14.334], [3.842, 6.667, 13.361], [9.171, 9.722, 11.237], [0.718, 0.762, 10.867], [10.249, 5.72, 11.384], [9.866, 3.273, 10.646], [4.453, 9.65, 7.236], [9.364, 0.73, 13.406], [8.537, 1.467, 6.787], [10.517, 8.846, 13.373], [2.772, 7.301, 14.466], [7.376, 3.233, 5.474], [0.946, 4.693, 7.476], [2.582, 1.945, 13.032], [5.705, 0.166, 11.081], [6.876, 3.673, 9.398], [5.668, 2.308, 6.999], [4.93, 10.57, 12.509], [0.75, 2.428, 10.701], [7.638, 4.477, 6.515], [7.686, 4.599, 10.47], [6.966, 2.111, 9.868], [7.037, 1.801, 6.26], [3.736, 7.984, 9.295], [10.337, 1.632, 14.42], [10.175, 10.241, 10.062], [4.227, 7.091, 6.888], [0.634, 2.072, 7.068], [2.06, 8.692, 7.369], [7.956, 9.045, 13.647], [9.112, 6.75, 14.12], [3.305, 5.647, 10.235], [5.603, 0.901, 13.698], [10.006, 3.157, 14.356], [5.181, 8.131, 17.552], [10.15, 5.696, 7.5], [7.709, 7.574, 14.402], [1.544, 3.213, 7.805], [5.978, 0.838, 9.647], [6.539, 0.26, 5.883], [0.088, 8.867, 9.202], [5.784, 6.479, 8.865], [7.687, 3.846, 8.013], [4.573, 2.698, 8.125], [5.164, 7.42, 12.778], [4.49, 6.653, 9.902], [0.469, 8.68, 7.62], [9.09, 5.178, 6.375], [5.346, 6.948, 11.264], [5.279, 3.87, 9.04], [4.948, 9.004, 12.868], [10.352, 9.984, 6.844], [1.767, 2.868, 11.928], [9.224, 9.723, 12.871], [9.738, 0.863, 8.974], [10.544, 7.53, 14.401], [5.798, 6.813, 7.258], [9.337, 4.875, 10.415], [4.536, 1.378, 9.081], [9.944, 0.983, 7.374], [3.575, 8.362, 7.706], [6.459, 6.908, 13.621], [6.461, 5.6, 6.428], [1.395, 1.223, 13.891], [6.073, 9.755, 7.099], [3.367, 0.645, 12.364], [9.519, 5.755, 8.993], [6.605, 8.215, 6.947], [3.15, 3.108, 7.465], [6.627, 10.364, 8.515], [1.504, 2.949, 9.393], [10.481, 7.232, 7.103], [5.097, 1.848, 21.564], [1.585, 5.97, 17.83], [1.595, 8.569, 22.954], [1.592, 9.823, 21.37], [6.808, 2.029, 15.883], [6.843, 5.984, 21.853], [6.778, 3.225, 19.454], [1.597, 7.098, 21.566], [6.843, 4.61, 23.324], [8.591, 9.825, 21.371], [10.344, 5.986, 21.853], [5.096, 3.317, 22.955], [6.989, 8.412, 19.197], [1.594, 4.582, 19.334], [6.8, 1.766, 17.981], [10.256, 5.757, 19.686], [8.594, 7.1, 21.563], [10.625, 3.33, 18.908], [3.596, 0.519, 19.724], [1.598, 4.572, 21.374], [3.202, 6.794, 15.902], [5.231, 10.858, 17.748], [3.56, 6.912, 17.852], [10.152, 1.577, 17.899], [3.464, 1.547, 18.028], [3.346, 2.17, 23.381], [3.344, 4.611, 23.332], [8.378, 10.854, 17.665], [8.564, 4.388, 19.215], [10.34, 2.171, 23.381], [3.346, 7.421, 23.381], [5.036, 2.93, 17.529], [9.968, 8.469, 18.716], [6.762, 6.964, 17.828], [6.836, 0.497, 19.747], [6.844, 9.861, 23.329], [8.595, 1.853, 21.555], [5.094, 7.1, 21.562], [3.129, 3.293, 19.083], [10.342, 0.735, 21.854], [5.058, 4.293, 19.194], [6.843, 7.419, 23.38], [10.344, 7.421, 23.379], [5.1, 9.824, 21.368], [5.092, 4.572, 21.372], [3.344, 0.735, 21.853], [1.566, 1.031, 17.785], [6.903, 5.727, 19.618], [1.593, 1.848, 21.57], [5.028, 9.513, 19.194], [5.096, 8.569, 22.953], [10.076, 0.608, 19.675], [3.345, 9.862, 23.322], [8.594, 3.319, 22.95], [4.971, 2.107, 15.17], [8.54, 2.963, 17.731], [8.594, 4.577, 21.368], [6.849, 2.168, 23.378], [8.594, 8.57, 22.954], [10.343, 4.613, 23.325], [6.847, 0.732, 21.853], [3.459, 5.742, 19.672], [10.19, 0.98, 15.873], [10.29, 6.861, 17.76], [8.518, 9.742, 19.329], [5.221, 5.609, 17.669], [1.594, 3.321, 22.958], [3.539, 1.193, 15.963], [3.345, 5.983, 21.858], [10.339, 9.862, 23.326], [8.608, 5.761, 17.586], [3.237, 8.492, 18.97], [3.715, 4.628, 12.146], [1.464, 6.076, 10.535], [7.842, 10.566, 15.462], [1.307, 6.582, 13.999], [10.756, 4.748, 13.226], [1.836, 9.854, 13.058], [10.588, 7.839, 15.977], [3.644, 2.945, 13.722], [8.336, 3.791, 15.644], [7.445, 7.705, 15.969], [1.771, 10.248, 15.87], [1.457, 9.711, 19.252]]}, "run_times": ["melt and quench of 2 cells with the learned potential PET-MAD, 64 runs (156 atoms): 2,071 to 7,393 s each on 4 vCPUs (AMD EPYC, Intel Xeon).", "r²SCAN relaxation, 126 runs (156 atoms): 105 to 1,042 s each on 16 vCPUs (AMD EPYC, Intel Xeon).", "HSE06 single point, 4 runs (156 atoms): 309 to 415 s each on 16 vCPUs (AMD EPYC)."]}